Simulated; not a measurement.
{"formula": "Sr2YMoO6", "space_group": "C2/m", "property": "magnetic ground state among collinear orders", "method": {"name": "r²SCAN+U (U = 2.7 eV on Mo)", "program": "dft", "known_error": "On oxides and halides with a U in our tests, it told rightly whether a magnet has a net moment or is an antiferromagnet in 158 of 184, missed measured ordered moments by 0.3 μB on average, and gave an order to 10 of 11 that really have none. Its competing phases and elements may have used one too. Put on one zero, their energies agreed within 0.13 meV per atom in nine of ten, but about one magnetic run in fifty ended in another state."}, "notes": ["The moments are spins alone, and a site's is that within a sphere whose radius is about 0.4 of its atom's shortest bond. That holds only a third to three quarters of a 4d or 5d ion's spin.", "The gap in r²SCAN+U may be too narrow, but a U on Mo or W can also open a gap in a crystal that is really a metal.", "A U can give moments to a compound with one d electron that really has none, as it does the metal SrVO₃, and VO₂, whose ions really pair."], "caution": "Some of these results are doubtful; see the notes after them.", "values": {"magnetic_order": "antiferromagnetic", "kind_of_order_is_decided_in_this_method": true, "net_moment_μB_per_formula_unit": 0.0, "site_moments_μB": {"Mo": [0.52, -0.52]}, "list_of_orders": [{"order": "the ground state's order (spins opposed in half of the Mo–Mo pairs at 5.78 Å, half at 5.82 Å, all at 5.86 Å and all at 5.88 Å)", "energy_meV_per_magnetic_atom": -11.0}, {"order": "spins opposed in half of the Mo–Mo pairs at 5.78 Å, half at 5.82 Å, all at 5.86 Å and none at 5.88 Å", "energy_meV_per_magnetic_atom": -7.4}, {"order": "spins opposed in none of the Mo–Mo pairs at 5.78 Å, all at 5.82 Å, none at 5.86 Å and all at 5.88 Å", "energy_meV_per_magnetic_atom": -3.9}, {"order": "spins opposed in all of the Mo–Mo pairs at 5.78 Å, none at 5.82 Å, none at 5.86 Å and all at 5.88 Å", "energy_meV_per_magnetic_atom": -3.4}, {"order": "parallel spins", "energy_meV_per_magnetic_atom": 0}]}, "structure": {"cell": {"a": 9.956, "b": 5.865, "c": 5.883, "beta": 125.62}, "sites": [["Sr", "4i", 0.2477, 0, 0.7316], ["Y", "2a", 0, 0, 0], ["Mo", "2d", 0, 0.5, 0.5], ["O", "4i", 0.2726, 0, 0.1864], ["O", "8j", 0.049, 0.2604, 0.3128]], "relaxed_in": "r²SCAN+U (U = 2.7 eV on Mo)", "starting_structure": "a calculated one, made by putting other elements into a structure from the Materials Project or the Crystallography Open Database and relaxing it with the learned potential PET-OMat"}, "ground_state": {"method": "r²SCAN+U", "program": "dft", "energy_above_hull_meV_per_atom": 0}, "notes_on_the_results": {"notes": ["By their coarse meshes of k-points, the list's energies can be several meV off.", "Spins are opposed in half of the Mo–Mo pairs at 5.78 Å and in half at 5.82 Å. The spins form alternating (1 1 −1) layers, 4.2 Å apart.", "This is the lowest state found from seven collinear starts. The list's distances and energies, per Mo, are from rougher runs with fewer k-points, on the structure relaxed from parallel spins. With the full k-points, and relaxed only where that promised a gain, this state lies 11.0 meV per Mo below parallel spins. Relaxing this order promised next to no gain, so its structure is the one to which the parallel start relaxed. The list leaves out further states, from +1.0 up.", "The electrons with a U may settle in several states, and this is the lowest that a search found in this cell."]}}